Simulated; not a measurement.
{"capacitor": "A film of polar (Pca2₁) ZrO₂ (001), 8 cation planes thick, at the polar bulk's lattice, between Nb(110) electrodes", "model": "It's a periodic stack at 0 K, which starts as one domain with abrupt, coherent interfaces, though the search may move their outermost anions. One slab of the electrode joins the film's top to the next image's bottom, which shorts the capacitor. The cell's area is 80.0 Å², each plane has 6 of the film's cations, and the electrodes are strained onto it. Unless a change is named, the film starts stoichiometric, with each face ending in half of a plane of O, one for each outermost cation. Polarisation is counted from the cubic fluorite's, with every O kept between its two planes of cations.", "method": "Plane-wave PAW DFT in VASP 6.6.1 at 520 eV, with 2 irreducible k-points, Gaussian smearing of 0.15 eV and no spin. For each face the learned potential PET-MAD proposed structures, from a basin-hopping search of the registry and the outermost atoms' places, at one orientation of the electrode. Where it found several low ones, they were ranked by three DFT steps each, in a film of 6 cation planes whose middle was held as in the bulk. The whole stack's atoms and its third cell vector were then relaxed in r²SCAN+rVV10, with PET-MAD proposing the steps. Every other method is a single point on that structure. A barrier is the distance from the Fermi level to the film's band edge, extrapolated to its outermost cations along the straight line of the electrostatic potential at its middle's atoms, whose slope is the field. In a polar (001) fluorite that line is fitted with a tail from each face, which falls to 31% a plane, so its field is the one that the middle would have without the faces' distortions. r²SCAN+rVV10's edges are those of a crystal that repeats the film's middle, on a Γ-centred mesh and without spin–orbit coupling. Each other method's edges are those, moved by its difference from r²SCAN+rVV10 in the bulk. r²SCAN+rVV10, PBEsol, LDA and RPBE, whose gaps are too small, are each self-consistent in the whole stack, as is TASK, whose gap is wider. The values with HSE06's edges keep r²SCAN+rVV10's potential and Fermi level in the stack. The polarisation is the Berry phase of the crystal that repeats the middle, and the displacement field adds the electrons' response to the film's field, by PBEsol's optical permittivity. A layer's offset is null where it lacks a fifth or more of the bulk's anions. A contact is a pair within 1.2 times the sum of its covalent radii, and isn't a bond where anions lie between two metals.", "known_errors": "These ideal interfaces miss our marks against measured ones, which are rough, oxidised and full of defects. Our 52 barriers with HSE06's edges are a mean of 0.6 eV (28%) off, counting three that we couldn't calculate as wholly wrong, and their changes between electrodes 0.47 eV (94%), with 71% of signs right. In GaN the Fermi level always came out too near the valence band, by up to 1.2 eV. In our own tests, HSE06 in the whole stack differed from its edges alone by a mean of 0.15 eV, and by up to 0.7 (25%). An electrode twice as thick moved two stacks' barriers by up to 0.07 eV (3%), and Quantum ESPRESSO matched VASP's PBEsol barriers to a mean of 0.01 eV (under 1%). The barriers' changes on switching also miss our mark. Eight are a mean of 0.7 eV (130%) from measured ones, which is worse than guessing no change. SrRuO₃'s screening length on BaTiO₃ is 2.1 and 3.4 times two measured ones. An electrode twice as thick moved two stacks' changes by 0.05 eV (14 and 10%). Faces of nearly the same energy can have very different barriers, and the search can miss a lower one. Between HfO₂, Hf₀.₅Zr₀.₅O₂ and ZrO₂ on one electrode, beyond the usual shift between those films, 30% of the barriers differed by over 0.25 eV (14% of their mean), and the worst by 2.5 eV, which can reverse the change on switching. So such a difference may come from the face that was found, and not from the film or electrode.", "the_film's_bulk": {"lattice": "stress-free", "atoms_in_its_cell": 12, "that_cell's_r²SCAN+rVV10_edges_A": [5.269, 5.059, 5.081], "angles_deg": [90.0, 90.0, 90.0], "gaps_eV": {"r²SCAN+rVV10": 4.39, "PBEsol": 3.83, "LDA": 3.79, "RPBE": 3.93, "TASK": 5.1, "HSE06": 5.53}, "the_polar_phase's_r²SCAN+rVV10_polarisation_across_the_film_uC_per_cm2": 54.3, "its_PBEsol_optical_permittivity": 5.43}, "the_electrodes": {"crystal": "bcc Nb", "face": "Nb(110)", "r²SCAN+rVV10_bulk_a_b_c_A": [3.295, 3.295, 3.295], "principal_strains_to_fit_the_film_percent": [-1.8, -3.6], "atomic_planes": 5, "atoms_in_its_first_plane": {"Nb": 11}}, "on_switching": {"about": "The downward state is the upward one inverted. Each polarity has its own lowest interfaces, so these include any change in their bonding or registry, which a real electrode may not follow. The effective screening length is ε₀ times the barrier's change over the displacement field's, and is negative where that bonding outweighs the imperfect screening.", "either_electrode": {"electron_barrier_with_the_polarisation_pointing_away_less_towards_it_eV": {"the_methods_agree_in_sign": "yes"}}}, "polarised_upwards": {"outcome": "It stays polar, with 93% of the bulk's polarisation across its middle.", "between_the_outermost_cation_planes_A": 17.66, "barriers_at_the_bottom_and_top_eV": {"HSE06's edges on r²SCAN+rVV10's line-up": {"for_electrons": [1.36, 1.14], "for_holes": [4.21, 4.43]}, "r²SCAN+rVV10": {"for_electrons": [0.95, 0.73], "for_holes": [3.48, 3.71]}, "PBEsol": {"for_electrons": [0.78, 0.62], "for_holes": [3.09, 3.25]}, "LDA": {"for_electrons": [0.74, 0.58], "for_holes": [3.08, 3.24]}, "RPBE": {"for_electrons": [0.82, 0.65], "for_holes": [3.15, 3.32]}, "TASK": {"for_electrons": [1.17, 0.88], "for_holes": [3.97, 4.26]}, "PBEsol_on_a_finer_k-mesh": {"for_electrons": [0.79, 0.63], "for_holes": [3.07, 3.24]}}, "r²SCAN+rVV10_in_the_middle": {"upward_polarisation_of_its_structure_at_no_field_uC_per_cm2": 50.7, "upward_displacement_field_uC_per_cm2": 50.1, "strain_across_the_film_percent": 0.0}, "r²SCAN+rVV10_cation_planes_from_the_bottom": {"height_A": [0.0, 2.5, 5.05, 7.6, 10.14, 12.68, 15.23, 17.66], "cations'_offset_above_their_layer's_anions_A": [null, 0.26, 0.27, 0.27, 0.28, 0.27, 0.27, null], "that_offset_in_the_bulk_A": [0.29, 0.29, 0.29, 0.29, 0.29, 0.29, 0.29, 0.29], "states_at_the_Fermi_level_per_eV_and_cation": [0.15, 0.011, 0.001, 0.00016, 0.00032, 0.0037, 0.036, 0.25], "cations'_mean_Bader_charge_e": [2.36, 2.68, 2.68, 2.68, 2.68, 2.68, 2.66, 2.11]}, "r²SCAN+rVV10_interfaces": {"bottom": {"outermost_cations_to_the_electrode's_first_plane_A": 2.86, "that_plane's_buckling_A": 0.19, "outermost_non-metals'_heights_beyond_those_cations_A": {"O": [1.34, 1.34, 1.37, 1.4, 1.58, 1.6]}, "contacts_from_the_film_to_the_electrode": [{"pair": "O–Nb", "per_nm2": 22.5, "shortest_and_mean_A": [2.12, 2.23]}, {"pair": "Zr–Nb", "per_nm2": 26.3, "shortest_and_mean_A": [2.93, 3.47]}], "Bader_charge_of_the_electrode's_nearer_half_e_per_nm2": 4.56, "outermost_non-metals'_mean_Bader_charges_e": {"O": -1.36}, "search": "PET-MAD relaxed 192 structures, and DFT tried 4. In J/m² over the chosen one they had 0.00, 0.02, 0.04, 0.04 in r²SCAN+rVV10, roughly, and 0.00, 0.02, 0.04, 0.05 on PET-MAD."}, "top": {"outermost_cations_to_the_electrode's_first_plane_A": 2.59, "that_plane's_buckling_A": 0.58, "outermost_non-metals'_heights_beyond_those_cations_A": {"O": [0.56, 0.89, 0.99, 1.0, 1.03, 1.38]}, "contacts_from_the_film_to_the_electrode": [{"pair": "O–Nb", "per_nm2": 18.8, "shortest_and_mean_A": [2.11, 2.24]}, {"pair": "Zr–Nb", "per_nm2": 30.0, "shortest_and_mean_A": [2.9, 3.29]}], "the_film_is_reconstructed_here": "Its atoms under the outermost cations lie up to 0.6 Å from the bulk's sites.", "Bader_charge_of_the_electrode's_nearer_half_e_per_nm2": 2.82, "outermost_non-metals'_mean_Bader_charges_e": {"O": -1.36}, "search": "PET-MAD relaxed 192 structures, and DFT tried 4. In J/m² over the chosen one they had 0.00, 0.10, 0.13, 0.02 in r²SCAN+rVV10, roughly, and 0.00, 0.01, 0.02, 0.09 on PET-MAD."}}, "r²SCAN+rVV10_structure": {"formula": "O96Zr48Nb55", "cell_A": [[5.269, 0.0, 0.0], [0.0, 15.177, 0.0], [0.331, -6.689, 32.794]], "only_these_atoms_are_printed": "those from 0.7 Å inside the outermost cations' planes to 3.7 Å outside", "atoms_x_y_z_A": "Nb 4.46 10.46 -2.93; Nb 1.71 11.88 -2.93; Nb 0.15 4.92 -2.92; Nb 2.50 6.32 -2.88; Nb 4.30 13.34 -2.86; Nb 3.09 3.64 -2.86; Nb 3.74 0.98 -2.84; Nb 2.01 9.02 -2.84; Nb 1.48 14.76 -2.82; Nb 0.76 2.22 -2.82; Nb 4.83 7.62 -2.74; O 3.47 11.85 -1.60; O 0.94 10.44 -1.58; O 1.35 3.88 -1.40; O 0.78 13.35 -1.37; O 3.76 9.09 -1.34; O 3.33 14.51 -1.34; Zr 5.08 15.15 -0.09; Zr 2.59 7.70 -0.01; Zr 2.46 12.79 -0.01; Zr 5.21 5.05 0.00; Zr 2.48 2.60 0.01; Zr 5.07 10.14 0.09; O 0.77 1.62 0.68; Zr 2.32 0.28 17.53; Zr 5.16 12.55 17.56; Zr 2.61 10.22 17.63; Zr 0.12 7.69 17.69; Zr 2.75 4.92 17.76; Zr 0.09 2.68 17.81; O 4.44 5.99 18.23; O 1.75 6.60 18.55; O 4.44 10.74 18.65; O 1.76 11.97 18.66; O 3.90 1.03 18.69; O 1.26 3.94 19.04; Nb 2.60 2.40 19.94; Nb 0.95 10.57 20.15; Nb 0.27 0.92 20.15; Nb 3.50 12.05 20.17; Nb 0.87 13.42 20.20; Nb 4.32 6.49 20.27; Nb 1.56 7.97 20.28; Nb 3.25 14.76 20.29; Nb 3.90 9.21 20.31; Nb 4.92 3.79 20.47; Nb 1.96 5.32 20.52"}}, "run_times": ["r²SCAN+rVV10 relaxation of the film's bulk crystal in VASP (12 atoms): 608 s on 32 vCPUs (AMD EPYC).", "r²SCAN+rVV10, PBEsol, LDA, RPBE, TASK band edges of the film's bulk crystal in VASP (12 atoms): 92 s on 32 vCPUs (AMD EPYC).", "HSE06 band edges of the film's bulk crystal in VASP (12 atoms): 2,387 s on 32 vCPUs (AMD EPYC).", "r²SCAN+rVV10 Berry phases and PBEsol optical permittivity of the film's bulk crystal in VASP (12 atoms): 736 s on 32 vCPUs (AMD EPYC).", "r²SCAN+rVV10 relaxation of an electrode's bulk crystal in VASP (2 atoms): 360 s on 16 vCPUs (AMD EPYC).", "search for an interface's structure with the learned potential PET-MAD, 2 runs (127 atoms): 734 to 841 s each on 32 vCPUs (AMD EPYC).", "first relaxation of a capacitor with the learned potential PET-MAD, 8 runs (163 to 199 atoms): 11 to 21 s each on 8 vCPUs (AMD EPYC, Intel Xeon).", "r²SCAN+rVV10 relaxation of a capacitor in VASP, with steps from PET-MAD, 8 runs (163 to 199 atoms): 2,715 to 7,370 s each on 32 vCPUs (AMD EPYC, Intel Xeon).", "r²SCAN+rVV10 single point of a capacitor in VASP, with Bader charges by critic2 (199 atoms): 2,525 s on 32 vCPUs (AMD EPYC).", "PBEsol, LDA, RPBE single points of a capacitor in VASP (199 atoms): 2,295 s on 32 vCPUs (AMD EPYC).", "PBEsol single point of a capacitor in VASP (199 atoms): 1,581 s on 32 vCPUs (Intel Xeon).", "r²SCAN+rVV10 single point of a capacitor with spin in VASP (199 atoms): 4,071 s on 32 vCPUs (AMD EPYC).", "TASK single point of a capacitor in VASP (199 atoms): 1,362 s on 32 vCPUs (Intel Xeon).", "r²SCAN+rVV10 band edges and Berry phase of a crystal that repeats the film's middle in VASP (12 atoms): 80 s on 32 vCPUs (Intel Xeon)."]}